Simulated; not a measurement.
{"formula": "Pt2SnSi", "space_group": "Pmmn", "property": "band gap", "method": {"name": "HSE06, without phonons or spin–orbit coupling", "program": "dft", "known_error": "In our tests HSE06 closed several narrow gaps, of up to 0.3 eV, and an optical one of 0.75 eV. A zero can also be false where the real crystal has a lower symmetry."}, "structure": {"origin_choice": 2, "cell": {"a": 3.89, "b": 5.409, "c": 6.828}, "sites": [["Pt", "4e", 0.25, 0.0044, 0.2134], ["Sn", "2a", 0.25, 0.25, 0.5809], ["Si", "2b", 0.25, 0.75, 0.9161]], "relaxed_in": "r²SCAN", "starting_structure": "a calculated one from the Alexandria database"}, "values": {"band_gap_eV": 0.0, "band_gap_with_spin_orbit_eV": null}, "ground_state": {"method": "r²SCAN", "program": "dft", "energy_above_hull_meV_per_atom": 32, "band_gap_eV": 0.0, "band_gap_with_spin_orbit_eV": 0.0, "magnetic_order": "none"}, "notes_on_the_results": {"notes": ["HSE06 with spin–orbit coupling wasn't run, since so plain a metal would have no gap with it either.", "The remaining notes are on the crystal's structure and ground state.", "The crystal's relaxation began in space group P2_1/m with 8 atoms in the primitive cell, and ended within 0.03 Å of the higher symmetry of space group Pmmn."]}, "run_times": {"this_property": ["HSE06 single point with band energies (8 atoms, 96 k-points, bands at 8 k-points): 20 s on 16 vCPUs (AMD EPYC)."]}}